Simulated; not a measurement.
{"formula": "Ta0.233Ni0.767B", "space_group": "Cmcm", "property": "random alloy", "of": {"alloy": "Ta1-xNixB", "x": 0.767}, "method": {"name": "r²SCAN on a special quasirandom cell of 60 atoms, at 0 K and without the entropy of mixing", "program": "The DFT code, and icet 4.0 for the arrangement", "known_error": "We have no test on such alloys, and in our tests on eight alloys of two metals, the mixing energy missed the measured or fitted one by 17 meV per atom on average, and by 48 in Cu–Au."}, "notes": ["Neither end member was found to have moments, and the cell was calculated without spin.", "The distances are means over each shared site's 7 nearest atoms in the structure that is given, and leave out any bond that the cell has formed since."], "caution": "Some of these results are doubtful; see the notes after them.", "values": {"mixing_energy_meV_per_atom": 117.2, "interaction_parameter_eV_per_shared_site": 1.31, "formation_energy_eV_per_atom": -0.277, "density_g_per_cm3": 9.15, "volume_Å3_per_atom": 8.89, "volume_above_vegards_law_percent": 3.3, "mean_lengths_of_the_given_structures_bonds_Å": {"Ta–B": 2.33, "Ni–B": 2.23}}, "structure": {"cell": {"a": 3.065, "b": 7.718, "c": 3.009}, "sites": [[{"Ta": 0.233, "Ni": 0.767}, "4c", 0, 0.1451, 0.25], ["B", "4c", 0, 0.4416, 0.25]], "relaxed_in": "r²SCAN", "starting_structure": "one between the relaxed TaB and NiB, both begun in the structure of TaB, which is a measured one from the Crystallography Open Database"}, "ground_state": {"method": "r²SCAN", "program": "dft", "energy_above_hull_meV_per_atom": 182}, "notes_on_the_results": {"notes": ["The cell didn't keep the structure that is given, since its atoms moved up to 1.1 Å from their sites, so its values are those of a distorted form.", "Among measured and predicted phases the hull is of Ni4B3 (Pnma), TaNiB2 (Pnma) and Ta5B12 (R-3m), and lies 65 meV per atom below the end members in this structure, from which the mixing energy is taken.", "The mixing energy takes the end members on the cell's own k-points, and would be 117.1 meV per atom with them on their usual meshes. In our tests on small cells of metals, the k-points left errors of up to 4 meV per atom in the mixing energy.", "The structure is the supercell's average, in TaB's symmetry, and the atoms lie up to 1.09 Å from its sites. A learned potential took the relaxation's first steps, and DFT finished it.", "The formation energy is relative to ferromagnetic fcc Ni, bcc Ta and α-rhombohedral B."]}, "run_times": {"this_property": ["r²SCAN single point, 4 runs (4 atoms): from 4 s (200 k-points, spin-polarised) to 10 s (672 k-points, light settings) on 4 vCPUs, summing to 26 s.", "r²SCAN relaxation, 2 runs (4 atoms): 5 s (864 k-points, 4 steps) and 60 s (4,480 k-points, 6 steps) on 4 vCPUs.", "r²SCAN single point with band energies (4 atoms, 972 k-points, bands at 704 k-points): 10 s on 4 vCPUs (Intel Xeon 6975P-C).", "r²SCAN single point with density of states (4 atoms, 4,000 k-points): 9 s on 4 vCPUs (AMD EPYC).", "r²SCAN+SOC single point with density of states (4 atoms, 4,000 k-points): 45 s on 4 vCPUs (Intel Xeon 6975P-C).", "The learned potential PET-OMat, first guess at the structure, which DFT may not use (4 atoms): 8 s on 4 vCPUs (AMD EPYC).", "r²SCAN single point, 6 runs (4 atoms): from 6 s (420 k-points, spin-polarised) to 44 s (2,700 k-points) on 4 vCPUs (Intel Xeon), summing to 85 s.", "r²SCAN single point, 2 runs: 18 s (4 atoms, 2,700 k-points) and 5.9 min (60 atoms, 180 k-points) on 16 vCPUs (Intel Xeon).", "r²SCAN relaxation, 3 runs (4 atoms): from 8 s (480 k-points, 4 steps) to 16 s (1,200 k-points, 6 steps) on 4 vCPUs (Intel Xeon), summing to 34 s.", "r²SCAN relaxation, 2 runs: 22 s (4 atoms, 6,600 k-points, 9 steps) and 4.7 min (60 atoms, 80 k-points, 6 steps) on 16 vCPUs (Intel Xeon).", "r²SCAN single point with band energies (4 atoms, 1,440 k-points, bands at 1,002 k-points): 17 s on 4 vCPUs (Intel Xeon).", "The learned potential PET-MAD, relaxations of the shaken end members, with the choice of their supercell (60 atoms): 21 s on 4 vCPUs (Intel Xeon).", "icet and the learned potential PET-MAD, search for a special quasirandom structure, and its relaxation to start DFT from (60 atoms): 44 s on 4 vCPUs (Intel Xeon).", "Together these used 3.4 vCPU-hours.", "Of these, the runs added for a random alloy's supercell (methods run: r²SCAN, a learned potential) used 3.3 vCPU-hours.", "A calculation may also rest on runs that weren't added for it.", "Its runs, timed or not, include those on its pure end members."]}}